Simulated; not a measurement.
{"formula": "RbEu3F10", "space_group": "Fm-3m", "property": "infrared spectrum", "method": {"name": "r²SCAN, from the harmonic vibrations at Γ and the Born charges, with those charges from Berry phases, and with the electronic permittivity in HSE06", "program": "dft", "known_error": "In our tests of r²SCAN on 200 measured infrared and Raman lines of 41 crystals, half of the frequencies were within 1.6% and nine in ten within 7%, soft ones worst, but no intensity was compared with a measurement; none of those tests was on a magnet."}, "notes": ["In our tests HSE06's electronic permittivity was 5% below the measured one in MnO, but 20 and 51% above it in two compounds of Eu.", "Only a few kinds of bond are examined in naming a mode's motion, so it may also stretch others.", "The lines are at their harmonic, transverse frequencies. Stability away from Γ wasn't calculated. Intensities are areas, averaged over directions and for a mole of the formula as it's written. A relative one has the largest as 100, and is null where symmetry forbids the line. Only the main shares of the kinetic energy are given.", "The remaining notes are on the crystal's structure and ground state.", "r²SCAN puts Eu's filled 4f levels too high, which narrows the gap of a compound of divalent Eu or closes it, and its volume can be 5% too small. It also binds trivalent Eu too weakly, by about 0.6 eV for each Eu atom beyond its usual error, in our test against measurement.", "Beside the open 4f shell of trivalent Ce, Eu or Yb, the gap in r²SCAN usually opens at the 4f levels, and was 4 to 8 times too narrow in our tests on five oxides.", "r²SCAN can choose the wrong magnetic order, or give one to a crystal that really has none."], "caution": "The crystal's structure or ground state is in some doubt; see the notes after the results.", "structure": {"cell": {"a": 11.85}, "sites": [["Rb", "8c", 0.25, 0.25, 0.25], ["Eu", "24e", 0.2601, 0, 0], ["F", "32f", 0.3886, 0.3886, 0.3886], ["F", "48h", 0, 0.1652, 0.1652]], "relaxed_in": "r²SCAN", "starting_structure": "a measured one from the Crystallography Open Database"}, "values": {"infrared_active_lines": 7, "strongest_line_cm-1": 241, "its_intensity_km_per_mol": 1544, "total_intensity_km_per_mol": 4101, "highest_polar_longitudinal_frequency_cm-1": 518, "lines": [{"frequency_cm-1": 29, "symmetry": "T1g", "relative_intensity": null, "raman_active": false, "kinetic_energy": "Eu 61%, F 39%"}, {"frequency_cm-1": 67, "symmetry": "T2g", "relative_intensity": null, "raman_active": true, "kinetic_energy": "Rb 92%"}, {"frequency_cm-1": 76, "symmetry": "T1u", "relative_intensity": 5, "raman_active": false, "kinetic_energy": "Rb 85%"}, {"frequency_cm-1": 97, "symmetry": "T2u", "relative_intensity": null, "raman_active": false, "kinetic_energy": "Eu 53%, F 47%"}, {"frequency_cm-1": 106, "symmetry": "Eg", "relative_intensity": null, "raman_active": true, "kinetic_energy": "Eu 95%"}, {"frequency_cm-1": 118, "symmetry": "Eu", "relative_intensity": null, "raman_active": false, "kinetic_energy": "F 100%"}, {"frequency_cm-1": 123, "symmetry": "T1g", "relative_intensity": null, "raman_active": false, "kinetic_energy": "F 70%, Eu 30%"}, {"frequency_cm-1": 135, "symmetry": "T2g", "relative_intensity": null, "raman_active": true, "kinetic_energy": "Eu 50%, F 46%"}, {"frequency_cm-1": 146, "symmetry": "T1u", "relative_intensity": 40, "raman_active": false, "kinetic_energy": "F 56%, Eu 44%"}, {"frequency_cm-1": 165, "symmetry": "T2u", "relative_intensity": null, "raman_active": false, "kinetic_energy": "F 56%, Eu 44%"}, {"frequency_cm-1": 171, "symmetry": "A2u", "relative_intensity": null, "raman_active": false, "kinetic_energy": "F 100%"}, {"frequency_cm-1": 179, "symmetry": "T2g", "relative_intensity": null, "raman_active": true, "kinetic_energy": "F 94%"}, {"frequency_cm-1": 209, "symmetry": "Eg", "relative_intensity": null, "raman_active": true, "kinetic_energy": "F 100%"}, {"frequency_cm-1": 209, "symmetry": "T1u", "relative_intensity": 1, "raman_active": false, "kinetic_energy": "F 52%, Eu 45%"}, {"frequency_cm-1": 213, "symmetry": "A1g", "relative_intensity": null, "raman_active": true, "kinetic_energy": "Eu 95%"}, {"frequency_cm-1": 218, "symmetry": "Eu", "relative_intensity": null, "raman_active": false, "kinetic_energy": "F 100%", "motion": "stretches Eu–F"}, {"frequency_cm-1": 227, "symmetry": "T1u", "relative_intensity": 23, "raman_active": false, "kinetic_energy": "F 93%"}, {"frequency_cm-1": 228, "symmetry": "T1g", "relative_intensity": null, "raman_active": false, "kinetic_energy": "F 96%", "motion": "stretches Eu–F"}, {"frequency_cm-1": 241, "symmetry": "T1u", "relative_intensity": 100, "raman_active": false, "kinetic_energy": "F 70%, Eu 30%"}, {"frequency_cm-1": 248, "symmetry": "T2g", "relative_intensity": null, "raman_active": true, "kinetic_energy": "F 94%"}, {"frequency_cm-1": 269, "symmetry": "A1g", "relative_intensity": null, "raman_active": true, "kinetic_energy": "F 96%"}, {"frequency_cm-1": 276, "symmetry": "T2g", "relative_intensity": null, "raman_active": true, "kinetic_energy": "F 67%, Eu 33%"}, {"frequency_cm-1": 291, "symmetry": "A2u", "relative_intensity": null, "raman_active": false, "kinetic_energy": "F 100%"}, {"frequency_cm-1": 314, "symmetry": "T1u", "relative_intensity": 55, "raman_active": false, "kinetic_energy": "F 97%", "motion": "stretches Eu–F"}, {"frequency_cm-1": 323, "symmetry": "T2g", "relative_intensity": null, "raman_active": true, "kinetic_energy": "F 97%", "motion": "stretches Eu–F"}, {"frequency_cm-1": 325, "symmetry": "A1g", "relative_intensity": null, "raman_active": true, "kinetic_energy": "F 100%"}, {"frequency_cm-1": 325, "symmetry": "T2u", "relative_intensity": null, "raman_active": false, "kinetic_energy": "F 100%", "motion": "stretches Eu–F"}, {"frequency_cm-1": 335, "symmetry": "A2g", "relative_intensity": null, "raman_active": false, "kinetic_energy": "F 100%", "motion": "stretches Eu–F"}, {"frequency_cm-1": 340, "symmetry": "Eg", "relative_intensity": null, "raman_active": true, "kinetic_energy": "F 95%", "motion": "stretches Eu–F"}, {"frequency_cm-1": 361, "symmetry": "T2u", "relative_intensity": null, "raman_active": false, "kinetic_energy": "F 97%", "motion": "stretches Eu–F"}, {"frequency_cm-1": 361, "symmetry": "T1g", "relative_intensity": null, "raman_active": false, "kinetic_energy": "F 94%", "motion": "stretches Eu–F"}, {"frequency_cm-1": 465, "symmetry": "T1u", "relative_intensity": 42, "raman_active": false, "kinetic_energy": "F 99%", "motion": "stretches Eu–F"}, {"frequency_cm-1": 474, "symmetry": "Eg", "relative_intensity": null, "raman_active": true, "kinetic_energy": "F 100%", "motion": "stretches Eu–F"}]}, "ground_state": {"method": "r²SCAN", "program": "dft", "energy_above_hull_meV_per_atom": 0, "magnetic_order": "ferromagnetic", "kind_of_order_is_decided_in_this_method": false}, "notes_on_the_results": {"notes": ["By symmetry, the optical modes are 3A1g + 4Eg + 6T2g, seen in Raman spectra alone; 7T1u, seen in infrared spectra alone; and A2g + 2A2u + 2Eu + 4T1g + 4T2u, seen in neither.", "The Born charges, as means over directions and each element's atoms, are 1.27 for Rb, 3.95 for Eu and −1.31 for F. A line's dipole needn't follow from the mean Born charges, since their principal values run from −2.22 to −0.74 for F. A flat surface's strongest phonon polariton, at which the permittivity is −1, lies at 495 cm⁻¹, and most of its motion is that of lines of higher frequency than the one at 241 cm⁻¹.", "The remaining notes are on the crystal's structure and ground state.", "Its Eu has a moment of about 6 μB, which marks it as trivalent, or nearly so. The real trivalent ion has no moment in its ground state, since its orbital moment, which is left out here, cancels its spin. r²SCAN also puts its one empty majority-spin 4f level at or just above the Fermi level, which closes any real gap or makes it far too narrow.", "The magnetic order is undecided, since the lowest states are too close to rank with confidence."]}, "run_times": {"this_property": ["r²SCAN finite-difference Γ-point phonons with their ground state (28 atoms, 4×4×4 k-mesh, spin-polarised): 5.7 min on 16 vCPUs (AMD EPYC).", "r²SCAN single point with Berry-phase polarisation, 10 runs (28 atoms, 5×5×5 k-mesh, spin-polarised): 19 s to 2.7 min each on 16 vCPUs, summing to 11 min.", "HSE06 single point (28 atoms, 3×3×3 k-mesh, spin-polarised): 82 s on 16 vCPUs (Intel Xeon).", "HSE06 DFPT permittivity and Born charges with their ground state (28 atoms, 3×3×3 k-mesh, further k-points of its own for the field's response, spin-polarised): 9.3 min on 32 vCPUs (Intel Xeon).", "Together these used 9.8 vCPU-hours."]}}